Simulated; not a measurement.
{"formula": "Sr2PtZn2", "space_group": "C2/m", "property": "plasma frequency and Fermi velocity", "method": {"name": "r²SCAN", "program": "The DFT code and BoltzTraP2 26.3.1", "known_error": "In our tests on 28 metals, its plasma frequencies missed the measured ones by 13% in the median and were mostly too high, most of all in the magnets Fe and FeSn, at 1.7 and 2.6 times the measured."}, "notes": ["BoltzTraP2 interpolated the bands from 5931 irreducible k-points. The sums over the Fermi surface are at 300 K, without spin–orbit coupling. The plasma frequency is Drude's, unscreened. All electrons are taken to have one mean free path λ, which isn't calculated. Correlations that make electrons heavier are left out."], "structure": {"cell": {"a": 11.396, "b": 4.412, "c": 11.361, "beta": 115.13}, "sites": [["Sr", "4i", -0.0002, 0, 0.1609], ["Sr", "4i", 0.1972, 0, 0.6228], ["Pt", "4i", 0.2939, 0, 0.1688], ["Zn", "4i", 0.3125, 0, 0.945], ["Zn", "4i", 0.4965, 0, 0.6152]], "relaxed_in": "r²SCAN", "starting_structure": "a calculated one from the Alexandria database"}, "values": {"plasma_frequency_eV": 3.25, "rms_fermi_velocity_1e5_m_per_s": 4.27, "resistivity_times_mean_free_path_1e-16_ohm_m2": 22.0, "lowest_plasma_frequency_eV": 2.76, "highest_plasma_frequency_eV": 3.82, "resistivity_times_mean_free_path_along_best_axis_1e-16_ohm_m2": 16.6, "resistivity_times_mean_free_path_along_worst_axis_1e-16_ohm_m2": 27.5}, "ground_state": {"method": "r²SCAN", "program": "dft", "energy_above_hull_meV_per_atom": 11, "magnetic_order": "none"}, "notes_on_the_results": {"notes": ["The plasma frequency is 3.82 eV along b, 3.08 normal to the ab plane and 2.76 along a, with a root mean square of 3.25. On their own k-mesh, these sums have 0.58 states per eV and atom at the Fermi level.", "The resistivity times λ is 16.6 × 10⁻¹⁶ Ω m² along b, 25.1 at 2° from [101] and 27.5 at 2° from [10−1], with a harmonic mean of 22.0."]}, "run_times": {"this_property": ["r²SCAN single point with band energies, 12 runs (10 atoms, 200 k-points): from 12 s (bands at 82 k-points) to 48 s (bands at 1,713 k-points) on 16 vCPUs (AMD EPYC), summing to 6.1 min.", "BoltzTraP2, band interpolation and Boltzmann transport, 4 runs (10 atoms, 7 bands): from 3 s (82 irreducible k-points) to 14 s (1,713 irreducible k-points) on 4 vCPUs (AMD EPYC), summing to 24 s.", "BoltzTraP2, band interpolation and Boltzmann transport (10 atoms, 7 bands, 5,931 irreducible k-points): 71 s on 32 vCPUs (AMD EPYC).", "Together these used 2.3 vCPU-hours."]}}